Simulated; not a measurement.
{"formula": "LaPt3Al2", "space_group": "Cmcm", "property": "orbital make-up of the electronic states", "method": {"name": "r²SCAN, with Löwdin's projections of the states", "program": "our DFT code", "known_error": "In our tests on 61 crystals, our DFT code and VASP agreed within 0.05 eV on a centre and 1 point on a share nine times in ten, but another choice of orbitals often changes a share by 10 to 60% of itself, and typically moves a centre by 0.1 eV, or by 0.3 for an early metal's d and 0.7 for a metal's p."}, "notes": ["Our DFT code projects the states on free atoms' orbitals, made orthogonal by Löwdin's method, and our own script averages over energy, so counts and shares are approximate.", "A shell's centre is the mean energy of the middle 80% of its filled states, over all its element's atoms, and its marks are the means around their 10% and 90% points. Its count includes its share of the bonds, so a formally empty shell has one too.", "Energies are from the Fermi level, and states are counted down to −12 eV, or −17 for La 5d and Al 3p. A shell may have gaps between its marks, so its centre is a mean and needn't be a level. Weight in a distant band can pull a mark far out, and the centre too.", "Densities of states are of both spins, and are converged to about 5%, except beside narrow peaks and in dips. Those at the Fermi level are averaged over about 0.1 eV, so beside a steep edge they take in its tail.", "The rest of the states lies in shells that aren't named, such as most elements' outer s, or in no orbital, as between the atoms. Most metals' empty p shells aren't projected on, so their neighbours' counts and shares take in part of that weight.", "The d shell of La is wide enough to take in part of the neighbours' states, so its weight in the filled states and at the Fermi level can be too high.", "The f shell of La is empty in the free atom, so its count is mixed in from other states, and its weight in the filled states and at the Fermi level depends much on the projection.", "These states are calculated without spin–orbit coupling, which would split Pt 5d."], "caution": "The crystal's structure or ground state is in some doubt; see the notes after the results.", "structure": {"cell": {"a": 10.212, "b": 8.182, "c": 5.424}, "sites": [["La", "4c", 0, 0.1812, 0.25], ["Pt", "4c", 0, 0.5461, 0.25], ["Pt", "8g", 0.1781, 0.7932, 0.25], ["Al", "8e", 0.2897, 0, 0]], "relaxed_in": "r²SCAN", "starting_structure": "a calculated one from the Alexandria database"}, "values": {"filled_shells": {"La 5d": {"electrons_per_atom": 1.9, "centre_eV": -2.88, "lower_mark_eV": -6.2, "upper_mark_eV": -0.3}, "La 4f": {"electrons_per_atom": 0.2, "centre_eV": -2.28, "lower_mark_eV": -4.8, "upper_mark_eV": -0.3}, "Pt 5d": {"electrons_per_atom": 9.1, "centre_eV": -3.52, "lower_mark_eV": -5.4, "upper_mark_eV": -1.8}, "Al 3p": {"electrons_per_atom": 2.1, "centre_eV": -3.99, "lower_mark_eV": -7.4, "upper_mark_eV": -0.7}}, "states_at_the_fermi_level_per_eV_per_atom": 0.51, "mean_states_per_eV_per_atom_in_ranges_from_the_fermi_level": {"−1.5 to 0 eV": 0.43, "−0.3 to 0 eV": 0.45, "0 to 0.3 eV": 0.48, "0 to 1.5 eV": 0.47}, "shares_at_the_fermi_level_percent": {"Al 3p": 28, "La 5d": 26, "Pt 5d": 23, "La 4f": 3, "the rest": 20}, "states_at_the_fermi_level_per_eV_per_atom_of_its_element": {"La 5d": 0.79, "La 4f": 0.088, "Pt 5d": 0.23, "Al 3p": 0.43}}, "ground_state": {"method": "r²SCAN", "program": "our DFT code", "energy_above_hull_meV_per_atom": 31, "magnetic_order": "none"}, "notes_on_the_results": {"notes": ["Within 1.5 eV of the Fermi level the density of states, per eV and atom and averaged over about 0.1 eV, is highest (0.60) at +1.25 eV. Within 1.5 eV of the Fermi level it is lowest (0.30) at −0.55 eV.", "The remaining notes are on the crystal's structure and ground state.", "Another structure of this formula, one from the Materials Project in space group P6/mmm, lies 31 meV per atom below the crystal."]}, "run_times": {"this_property": ["Our DFT code, r²SCAN single point with density of states (12 atoms, 252 k-points, 1,452-point k-mesh for the density of states): 25 s on 16 vCPUs (AMD EPYC)."]}}